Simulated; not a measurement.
{"title": "Mo dissolved in Ni₃Si", "series": ["Guests in Ni₃Si, between the sites", "Guests in Ni₃Si, on the Ni site", "Guests in Ni₃Si, on the Si site", "Mo in silicides, between the sites", "Mo in silicides, on a metal's site", "Mo in silicides, on a non-metal's site"], "method": "Plane-wave PAW DFT in our DFT code, in a neutral periodic cell of the ideal crystal, of fixed size, at 0 K, with no zero-point energy or spin–orbit coupling. The learned potential PET-MAD-S 1.6 proposed starting structures, and gives none of the values. r²SCAN relaxed them with quicker settings: a 2×2×2 k-mesh, a smearing of 0.2 eV, coarser grids, larger cores for a host's late metals, and plane waves that fade out around 390 eV. r²SCAN's energies are single points at those structures, on a 7×7×7 mesh (interpolated from a coarser one) with that cutoff at 510 eV and a search for lower electronic and magnetic states, and are extrapolated from a smearing of 0.1 eV to none. PBEsol, RPBE and optB86b-vdW gave single points on the coarse mesh, with spin only where r²SCAN has moments and with those structures stretched to each one's own lattice, and take r²SCAN's correction for the mesh.", "definitions": "A solution energy is that of putting one guest atom in the crystal, and is positive where that costs energy. The guest comes from body-centred cubic Mo. A removed host atom goes to a reservoir at either of two limits. Each is where the host meets that pure element (face-centred cubic Ni; diamond-cubic Si) or, if that comes first, where the other element's vacancies cost nothing. Each method has its own limits, which are named as in r²SCAN. These are outer bounds, which ignore antisites, the host's other compounds and any that the guest would form. A relaxation volume is by how much the defect would swell a free crystal, from the cell's pressure. The strain energy is roughly what that swelling would take off the solution energy, and hasn't been taken off. A route's highest saddle includes the making of any vacancy, and so is its activation energy in equilibrium, along its easiest direction. Routes and sites that aren't listed aren't compared, and may be lower.", "known_errors": "These solution energies haven't been checked against measurements. Interstitials' barriers in compounds haven't been checked against measurements. In compounds, activation energies were on average 51% off the measured ones, and 9 of 10 were too high. That misses our mark for the values. In tests, a final mesh 1.6 times as dense moved 9 solution energies by 0.03 eV on average (0.9% of their size, and 0.06 eV at most). Cells of twice the size moved 15 solution energies by 0.05 eV on average (1.4% of their size, and 0.19 eV at most). VASP in our DFT code's place moved 9 solution energies by 0.01 eV on average (0.3% of their size, and 0.03 eV at most).", "doubts": ["Some of these results are doubtful; see the notes after them."], "host": {"name": "Ni₃Si", "structure": "Cu₃Au type", "space_group": "Pm-3m (221)", "r²SCAN lattice constants, Å": [3.464, 3.464, 3.464], "r²SCAN bulk modulus, GPa": 240, "supercell": "108 sites, at least 10.39 Å from their images", "formation energy, eV per atom": {"r²SCAN": -0.43, "PBEsol": -0.53, "RPBE": -0.43, "optB86b-vdW": -0.45}, "r²SCAN mean Bader charges, e": {"Ni": -0.16, "Si": 0.47}, "r²SCAN chemical potentials, in eV from the pure elements'": {"Ni-rich": {"Ni": 0.0, "Si": -1.74}, "Si-rich": {"Ni": -0.58, "Si": 0.0}}}, "sites": {"on the Ni site": {"solution energy, eV": {"against pure Ni": {"r²SCAN": 1.71, "PBEsol": 1.71, "RPBE": 1.48, "optB86b-vdW": 1.6}, "Ni-rich": {"r²SCAN": 1.71, "PBEsol": 1.71, "RPBE": 1.48, "optB86b-vdW": 1.6}, "Si-rich": {"r²SCAN": 1.13, "PBEsol": 1.01, "RPBE": 0.92, "optB86b-vdW": 1.0}}, "agreement": "r²SCAN, PBEsol, RPBE and optB86b-vdW put its value against pure Ni from 1.48 to 1.71 eV, a spread of 13% of r²SCAN's value.", "in r²SCAN": {"guest's nearest atoms' distances, Å": {"Ni": [2.5, 2.5, 2.5, 2.5, 2.5, 2.5, 2.5, 2.51], "Si": [2.56, 2.56, 2.56, 2.56]}, "guest's Bader charge, e": 0.57, "guest's Bader volume, Å³": 12.7, "guest's moment, μB": 0.0, "relaxation volume, Å³": 7.6, "those distances in the perfect crystal, Å": {"Si": [2.45, 2.45, 2.45, 2.45], "Ni": [2.45, 2.45, 2.45, 2.45, 2.45, 2.45, 2.45, 2.45]}, "guest's distance from the site, Å": 0.0, "largest move of a host atom, Å": 0.11, "strain energy of the fixed cell, eV": 0.04, "atoms around the guest (x y z from it, Å)": "Ni 0.00 -1.76 -1.78; Ni -1.76 0.00 -1.78; Ni -1.76 0.00 1.78; Ni 0.00 -1.76 1.78; Ni 1.76 0.00 -1.78; Ni 0.00 1.76 -1.78; Ni 1.76 0.00 1.78; Ni 0.00 1.76 1.78; Si -1.81 -1.81 0.00; Si 1.81 -1.81 0.00; Si -1.81 1.81 0.00; Si 1.81 1.81 0.00; Ni -3.42 0.00 0.00; Ni 0.00 -3.42 0.00; Ni 0.00 3.42 0.00; Ni 3.42 0.00 0.00; Ni 0.00 0.00 -3.48; Ni 0.00 0.00 3.48"}}, "on the Si site": {"solution energy, eV": {"against pure Si": {"r²SCAN": 2.04, "PBEsol": 2.07, "RPBE": 1.82, "optB86b-vdW": 1.8}, "Ni-rich": {"r²SCAN": 0.3, "PBEsol": -0.05, "RPBE": 0.12, "optB86b-vdW": -0.01}, "Si-rich": {"r²SCAN": 2.04, "PBEsol": 2.07, "RPBE": 1.82, "optB86b-vdW": 1.8}}, "agreement": "r²SCAN, PBEsol, RPBE and optB86b-vdW put its value against pure Si from 1.80 to 2.07 eV, a spread of 13% of r²SCAN's value.", "in r²SCAN": {"guest's nearest atoms' distances, Å": {"Ni": [2.48, 2.48, 2.48, 2.48, 2.48, 2.48, 2.48, 2.48, 2.48, 2.48, 2.48, 2.48]}, "guest's Bader charge, e": 0.84, "guest's Bader volume, Å³": 12.0, "guest's moment, μB": 0.0, "relaxation volume, Å³": 5.0, "those distances in the perfect crystal, Å": {"Ni": [2.45, 2.45, 2.45, 2.45, 2.45, 2.45, 2.45, 2.45, 2.45, 2.45, 2.45, 2.45]}, "guest's distance from the site, Å": 0.0, "largest move of a host atom, Å": 0.03, "strain energy of the fixed cell, eV": 0.02, "atoms around the guest (x y z from it, Å)": "Ni 0.00 1.75 -1.75; Ni -1.75 1.75 0.00; Ni -1.75 0.00 -1.75; Ni 0.00 1.75 1.75; Ni 1.75 0.00 -1.75; Ni 0.00 -1.75 -1.75; Ni -1.75 -1.75 0.00; Ni 1.75 1.75 0.00; Ni -1.75 0.00 1.75; Ni 1.75 -1.75 0.00; Ni 0.00 -1.75 1.75; Ni 1.75 0.00 1.75; Si -3.46 0.00 0.00; Si 0.00 3.46 0.00; Si 0.00 0.00 -3.46; Si 3.46 0.00 0.00; Si 0.00 0.00 3.46; Si 0.00 -3.46 0.00"}}, "added, as an interstitial": {"solution energy, eV": {"r²SCAN": 4.98, "PBEsol": 4.89, "RPBE": 4.26, "optB86b-vdW": 4.49}, "agreement": "r²SCAN, PBEsol, RPBE and optB86b-vdW put it from 4.26 to 4.98 eV, a spread of 14% of r²SCAN's value.", "in r²SCAN": {"form": "The guest is on a site of Ni, 0.18 Å from its centre. Empty or shared site: Ni (2.3 Å from the guest). An atom of Ni (2.5 Å from the guest) lies off the sites, 2.08 Å from an atom of Ni. An atom of Ni (2.5 Å from the guest) lies off the sites, 2.08 Å from an atom of Ni.", "guest's nearest atoms' distances, Å": {"Ni": [2.51, 2.51, 2.51, 2.53, 2.53, 2.57, 2.59, 2.59, 2.6, 3.23], "Si": [2.61, 2.61, 2.63, 2.63]}, "guest's Bader charge, e": 0.74, "guest's Bader volume, Å³": 12.6, "guest's moment, μB": 0.14, "relaxation volume, Å³": 25.4, "atoms around the guest (x y z from it, Å)": "Ni -1.61 0.00 1.92; Ni -1.62 1.88 0.38; Ni -1.62 -1.87 0.38; Ni -1.58 1.04 -1.68; Ni -1.58 -1.04 -1.68; Ni 1.96 0.00 -1.66; Ni 1.90 -1.75 0.09; Ni 1.90 1.75 0.09; Ni 1.86 0.00 1.82; Si 0.40 1.91 -1.73; Si 0.40 -1.91 -1.73; Si 0.17 -1.80 1.91; Si 0.17 1.80 1.91; Ni -3.23 0.00 0.02; Ni 0.11 0.00 -3.28; Ni 0.17 -3.47 0.10; Ni 0.17 3.47 0.10", "strain energy of the fixed cell, eV": 0.43}}}, "compared": {"Ni-rich": {"lowest of these sites": {"r²SCAN": "Si site", "PBEsol": "Si site", "RPBE": "Si site", "optB86b-vdW": "Si site"}, "each route's highest saddle over the guest on its lowest site, eV": {"as an interstitial": {"r²SCAN": 6.32, "PBEsol": 6.53, "RPBE": 5.48, "optB86b-vdW": 5.92}, "by Ni vacancies": {"r²SCAN": 3.8, "PBEsol": 4.26, "RPBE": 3.48, "optB86b-vdW": 3.88}}, "lowest of these routes": {"r²SCAN": "by Ni vacancies", "PBEsol": "by Ni vacancies", "RPBE": "by Ni vacancies", "optB86b-vdW": "by Ni vacancies"}}, "Si-rich": {"lowest of these sites": {"r²SCAN": "Ni site", "PBEsol": "Ni site", "RPBE": "Ni site", "optB86b-vdW": "Ni site"}, "each route's highest saddle over the guest on its lowest site, eV": {"as an interstitial": {"r²SCAN": 5.49, "PBEsol": 5.48, "RPBE": 4.69, "optB86b-vdW": 4.92}, "by Ni vacancies": {"r²SCAN": 1.8, "PBEsol": 1.79, "RPBE": 1.54, "optB86b-vdW": 1.67}}, "lowest of these routes": {"r²SCAN": "by Ni vacancies", "PBEsol": "by Ni vacancies", "RPBE": "by Ni vacancies", "optB86b-vdW": "by Ni vacancies"}}}, "notes_on_the_results": {"doubts": ["The route by Ni vacancies has doubts, which its own record lists."]}, "run_times": ["r²SCAN relaxation of the perfect supercell, in our DFT code (108 atoms): 38 s on 16 vCPUs (AMD EPYC).", "r²SCAN single points at the full cutoff, on the fine mesh with a search for lower electronic states, and on the coarse mesh, in our DFT code, 6 runs (108 to 109 atoms): 52 to 80 s each on one H100.", "single points in PBEsol, RPBE, optB86b-vdW, in our DFT code, 4 runs (108 to 109 atoms): 10 to 37 s each on one H100.", "relaxations of a reference crystal or molecule in each functional, in our DFT code, 8 runs (1 to 8 atoms): 6 to 20 s each on 8 vCPUs (AMD EPYC).", "a search for single sites' forms with the learned potential PET-MAD-S 1.6, which only proposes structures, 2 runs (108 atoms): 61 to 110 s each on 4 vCPUs (AMD EPYC, Intel Xeon).", "r²SCAN relaxations of one site, in our DFT code, 2 runs (108 atoms): 125 to 188 s each on 8 vCPUs (AMD EPYC 9755).", "a search for forms and paths with the learned potential PET-MAD-S 1.6, which only proposes structures (109 atoms): 3,926 s on 8 vCPUs (Intel Xeon).", "a stretch of the search for the lowest path, which is many r²SCAN relaxations and elastic bands, in our DFT code (109 atoms): 514 s on one H100."]}